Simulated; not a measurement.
{"formula": "Mn2Pd4GaSb", "space_group": "R-3m", "property": "electric field gradients and quadrupole couplings", "method": {"name": "r²SCAN", "program": "our DFT code", "known_error": "In our tests on 74 crystals, none a known magnet or with a U, 83 quadrupole couplings lay typically 10% from the measured ones, but small ones can be far off, and in four salts with nearly degenerate d orbitals Fe's Mössbauer splittings were mostly 1.6 to 3 times too large."}, "notes": ["The gradients are for atoms at rest. Vzz is the tensor's principal value of largest size. A coupling is the size of eQVzz/h, for the isotope's tabulated quadrupole moment Q (Stone, IAEA, INDC(NDS)-0833, 2021). A site's number counts its element's sites in the structure's order.", "Spin–orbit coupling is left out, which can move the gradients at and beside Sb. In our tests it moved some heavy elements' by next to nothing, and Bi's in Bi₂Se₃ by over half.", "The gradients are those of the magnetic state, whose order, uneven filling of the orbitals or slight distortion can give a site a gradient or an asymmetry that the structure's symmetry forbids. Where it makes a site's atoms differ, the largest is given. An NQR line leaves out the hyperfine field of that order, which would split it.", "The remaining notes are on the crystal's structure and ground state.", "r²SCAN can give a metal moments that are too large, or that the real one lacks, and can choose the wrong order."], "caution": "Some of these results are doubtful; see the notes after them.", "values": {"sites": {"Mn": {"Vzz_1e21_V_per_m2": 0.94, "asymmetry": 0.0, "isotope": "55Mn", "quadrupole_coupling_size_MHz": 7.53, "highest_NQR_line_MHz": 2.26}, "Pd1": {"Vzz_1e21_V_per_m2": 0.83, "asymmetry": 0.0, "isotope": "105Pd", "quadrupole_coupling_size_MHz": 13.2, "highest_NQR_line_MHz": 3.96}, "Pd2": {"Vzz_1e21_V_per_m2": 0.74, "asymmetry": 0.0, "isotope": "105Pd", "quadrupole_coupling_size_MHz": 11.8, "highest_NQR_line_MHz": 3.53}, "Ga": {"Vzz_1e21_V_per_m2": -1.11, "asymmetry": 0.0, "isotope": "69Ga", "quadrupole_coupling_size_MHz": 4.6, "highest_NQR_line_MHz": 2.3}, "Sb": {"Vzz_1e21_V_per_m2": 2.38, "asymmetry": 0.0, "Vzz_axis": "along c (towards a neighbouring Pd)", "isotope": "121Sb", "quadrupole_coupling_size_MHz": 31.2, "highest_NQR_line_MHz": 9.36}}}, "structure": {"cell": {"a": 4.445, "c": 21.975}, "sites": [["Mn", "6c", 0, 0, 0.2513], ["Pd", "6c", 0, 0, 0.1178], ["Pd", "6c", 0, 0, 0.371], ["Ga", "3a", 0, 0, 0], ["Sb", "3b", 0, 0, 0.5]], "relaxed_in": "r²SCAN", "starting_structure": "a calculated one, made by putting other elements into a structure from the Materials Project or the Crystallography Open Database and relaxing it with the learned potential PET-OMat"}, "ground_state": {"method": "r²SCAN", "program": "our DFT code", "energy_above_hull_meV_per_atom": 44, "magnetic_order": "ferromagnetic"}, "notes_on_the_results": {"notes": ["At Sb, a coarser mesh of k-points changes the gradient by 7%.", "By Löwdin's projections, Sb's p orbital along the axis of Vzz holds 1.23 electrons, and the two across it 1.26 each on average. These counts move charge from anions to cations, so they compare only between sites with like neighbours, and to about 0.03 electron. In our tests an imbalance of under 0.2 electron followed the gradient poorly.", "The gradient at Pd1 and Pd2 is what is left of large parts that cancel. In our repeats of gradients over 0.3 × 10²¹ V/m² that passed our other checks, our DFT code's and VASP's sizes differed by over a quarter at 3 of 36 sites of Pd and 12 of 55 of Pt.", "At Mn, Pd1, Pd2 and Ga, a coarser mesh of k-points may change the gradient by up to a quarter, or by 0.04 × 10²¹ V/m² where it is small."]}, "run_times": {"this_property": ["Our DFT code, r²SCAN single point with electric field gradients, 2 runs (8 atoms, spin-polarised): 31 s (1,372 k-points) and 63 s (2,916 k-points) on 16 vCPUs (AMD EPYC).", "Our DFT code, r²SCAN single point (8 atoms, 864 k-points, spin-polarised): 29 s on 16 vCPUs (AMD EPYC).", "Together these used 33 vCPU-minutes."]}}